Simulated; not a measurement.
{"film": "amorphous In–Ga oxide (In:Ga = 1:5)", "defect": "one added H", "method": "Plane-wave PAW DFT in VASP 6.6.1, with the potentials In_d, Ga_d_GW, Zn, O and H, at 450 eV, in a periodic amorphous cell of about 72 metal atoms, made self-consistent at the one k-point (¼, ¼, ¼). Each run begins with a rough one in PBEsol, which in a charged cell gives a BRMIX warning, as it starts from neutral atoms. Every run is a single point at a structure that r²SCAN relaxed in our DFT code, in a cell that a learned potential had quenched. A defect's structure is a minimum from a search about one site. It needn't be the lowest there, nor its charge the stable one. The cell has one defect for about 100 O, and a uniform background cancels any charge. Its O are matched to the perfect film's by the least movement, which also names any vacant site, and a distance from the defect is from the nearest of that site and its H. r²SCAN and LAK are meta-GGAs, and HSE06 is a screened hybrid. A quadrupole coupling, as NMR sees it, is C_Q = eQV_zz/h, where V_zz is the largest principal value in size of the electric field gradient at the nucleus, with the atoms at rest and no spin. η is that tensor's asymmetry, from 0 to 1, and near 1 the sign of C_Q means little. Q is 2.85783 for ²H, −25.58 for ¹⁷O, 772 for ¹¹⁵In, 107 for ⁷¹Ga and 122 for ⁶⁷Zn, in mb (Pyykkö, Mol. Phys. 116, 1328, 2018), the last good to 8%. The cores are frozen, so their polarisation is left out. The atoms described are any H, any hydroxyl's O, the nearest metal to any H on metal and, where electrons are trapped, the nearby metal or pair of metals whose spheres gain most s electrons in r²SCAN. Beside an H, those must also match the metals that hold the electrons in our DFT code. If that leaves no O or no metal, the most changed one is added, which is that within 4 Å whose 1s level the defect moves most, up or down. In, Ga and Zn count as bonded to O within 2.65, 2.35 and 2.5 Å, and to H within 2.45, 2.2 and 2.25, and H to O within 1.3.", "film's_making": "The film is modelled by 8 cubic, periodic and stoichiometric cells of 180 atoms, with no surface and no hydrogen of their own. A learned potential cooled each from a melt, at 10 K/ps from 1,900 to 700 K, at no pressure. r²SCAN relaxed the cells to zero pressure, though a cube keeps a shear stress of about 1 GPa, and aged them: it put a vacancy (neutral, and +2) or a proton at each O, or a hydride beside each metal atom, relaxed, undid that and relaxed again, and kept any form that was over 0.04 eV lower with no O–O or metal–metal bond. A wider search can still find lower ones. A sputtered or ALD film isn't made so, and its structure may differ.", "known_errors": "Against PySCF's r²SCAN with all electrons in 11 small molecules, the gradients at In, Ga and Zn were on average 10 to 12% too small with the usual potentials, and 2 to 4% with semicore ones, which free the next s and p shells. With either they were about 4% too small at O, and 3% too large at H. In four cells of amorphous InGaZnO₄, semicore potentials raised In's by 10%, Ga's by 9% and Zn's by 4%. No value here is corrected for that. In five defects' cells with the usual potentials, a cutoff of 600 eV or four k-points moved an element's in r²SCAN by under 1% on average. No larger cell was tried, and no second code has repeated a film.", "lab_check": "Against seven measured couplings of Zn, Ga and O in crystalline oxides and hydroxides, r²SCAN's median miss was 20%, which misses our bar of 15%, LAK's 20% and HSE06's 18%. r²SCAN's were 20 to 26% too small at three Ga, 43% at the one Zn, and up to 17% too large at three O. With semicore potentials, which we tried afterwards, its median miss was 18%. We found none at In or H, or in a film.", "series": "Quadrupole couplings: added H atoms in amorphous In–Ga oxide (In:Ga = 1:5)", "cell": {"name": "cell 8, site 93", "atoms_with_no_defect": "In12 Ga60 O108", "side_Å": 12.98, "film's_density_g/cm³": 5.5}, "charge": "+1", "hydrogen_is": "a hydroxyl", "atoms_within_4_Å_of_the_defect_or_described_below,_by_their_numbers_in_this_cell,_xyz_in_Å": "H 180: 0.00 0.00 0.00; O 144: 0.53 0.16 0.83; O 82: -1.20 -0.17 -1.18; Ga 47: 1.80 -1.20 1.05; O 76: 0.75 1.92 -1.45; In 2: -0.96 1.16 2.07; Ga 32: -0.48 -1.53 -2.17; O 169: -2.23 -0.39 1.55; Ga 51: -2.86 -0.15 -0.21; Ga 21: 1.16 2.73 0.10; In 0: -1.28 2.00 -1.95; O 136: 1.27 -1.16 -2.58; O 107: 0.79 -2.78 1.24; O 128: -2.68 1.76 -0.34; O 93: -0.07 2.93 1.39; O 75: 3.20 -0.79 -0.07; O 125: -0.44 -3.22 -1.42; O 114: 2.89 2.20 0.49; In 1: 1.56 0.89 -3.20; Ga 24: 3.68 0.91 -0.62; O 85: 0.27 0.92 3.77; O 143: 2.53 -1.12 2.76; O 123: -3.39 -1.81 -0.88", "nuclei": [{"nucleus": "²H of atom 180", "is": "a hydroxyl's H", "neighbours_(and_how_many_O_each_metal_has)": "nearest O at 0.999 and 1.70 Å; its O has Ga at 1.87 Å (4 O), In at 2.19 Å (5 O)", "C_Q_MHz": {"r²SCAN": 0.195, "LAK": 0.193, "HSE06": 0.195}, "η": {"r²SCAN": 0.15, "LAK": 0.16, "HSE06": 0.15}}, {"nucleus": "¹⁷O of atom 144", "is": "a hydroxyl's O", "neighbours_(and_how_many_O_each_metal_has)": "Ga at 1.87 Å (4 O), In at 2.19 Å (5 O); H at 0.999 Å", "from_the_defect_Å": 1.0, "in_the_perfect_film": "Ga at 1.82 Å (4 O), Ga at 1.90 Å (4 O), In at 2.14 Å (5 O)", "moved_from_there_Å": 0.27, "in_the_perfect_film_in_r²SCAN": {"C_Q_MHz": 5.35, "η": 0.71}, "C_Q_MHz": {"r²SCAN": 6.37, "LAK": 6.24, "HSE06": 6.5}, "η": {"r²SCAN": 0.49, "LAK": 0.58, "HSE06": 0.47}}, {"nucleus": "⁷¹Ga of atom 21", "is": "the most changed metal within 4 Å", "neighbours": "O at 1.79, 1.80, 1.85 and 1.95 Å; nearest metal Ga at 2.73 Å", "from_the_defect_Å": 2.97, "in_the_perfect_film": "O at 1.80, 1.82, 1.84 and 1.90 Å; nearest metal In at 2.93 Å", "moved_from_there_Å": 0.7, "in_the_perfect_film_in_r²SCAN": {"C_Q_MHz": 18.6, "η": 0.37}, "C_Q_MHz": {"r²SCAN": 25.1, "LAK": 25.3, "HSE06": 25.9}, "η": {"r²SCAN": 0.56, "LAK": 0.57, "HSE06": 0.57}}], "other_atoms_within_4_Å": {"columns": "the atom (and its neighbours), its distance from the defect in Å, C_Q in MHz in the perfect film in r²SCAN, the same here in r²SCAN, LAK and HSE06, and η here in r²SCAN", "rows": ["O 82 (InGa2) 1.70 5.00 -3.59 -3.39 -3.73 0.53", "Ga 47 (4 O) 2.40 12.4 15.5 15.5 15.8 0.74", "O 76 (In2Ga) 2.52 3.80 4.69 4.40 4.86 0.64", "In 2 (5 O) 2.56 202 184 183 193 0.84", "Ga 32 (4 O) 2.70 19.3 14.2 14.3 15.0 0.74", "O 169 (InGa2) 2.74 4.97 5.19 4.79 5.43 0.34", "Ga 51 (5 O) 2.87 18.2 16.8 16.9 17.5 0.32", "In 0 (6 O) 3.07 174 -180 -179 -188 0.57", "O 136 (InGa2) 3.10 5.84 5.82 5.44 6.04 0.09", "O 107 (Ga3) 3.15 6.90 6.81 6.39 7.02 0.34", "O 128 (InGa2) 3.22 -3.00 3.20 2.99 3.39 0.97", "O 93 (InGa2) 3.25 -5.11 5.08 4.68 5.33 0.73", "O 75 (InGa2) 3.30 6.38 6.39 6.05 6.59 0.68", "O 125 (In2Ga) 3.55 4.71 4.49 4.34 4.60 0.75", "O 114 (Ga3) 3.67 4.54 4.32 4.08 4.44 0.44", "In 1 (6 O) 3.67 236 248 245 259 0.82", "Ga 24 (4 O) 3.84 13.4 11.4 11.5 11.8 0.12", "O 85 (InGa2) 3.89 5.42 5.81 5.39 6.07 0.36", "O 143 (Ga3) 3.91 6.41 6.43 6.04 6.64 0.32", "O 123 (In2Ga2) 3.95 1.86 1.77 1.75 1.78 0.83"]}, "run_times": ["r²SCAN ground state, with core levels and field gradients, in VASP, 2 runs (180 to 181 atoms): 735 to 784 s each on 16 vCPUs (AMD EPYC, Intel Xeon).", "LAK ground state, with core levels and field gradients, in VASP (181 atoms): 820 s on 16 vCPUs (Intel Xeon).", "HSE06 ground state, with core levels and field gradients, in VASP (181 atoms): 3,342 s on 16 vCPUs (AMD EPYC)."]}